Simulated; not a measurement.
{"formula": "LaGeBO5", "space_group": "P3_1", "property": "quasiparticle band gap", "method": {"name": "G₀W₀ from r²SCAN with the DFT code's correction for the incomplete basis and the self-energy's off-diagonal terms, without phonons or spin–orbit coupling, but for the values that name the coupling", "program": "The DFT code, with the basis correction and the off-diagonal terms from", "known_error": "In our tests on 3 compounds of La or Th, G₀W₀ from r²SCAN with the basis correction and the off-diagonal terms missed 3 measured band gaps by 0.4 eV on average (by 7% in the median) and by 0.6 at worst, and was always too wide. Spin–orbit coupling was included in those tests."}, "notes": ["For the gap with spin–orbit coupling, each band edge is moved as the coupling moves it in r²SCAN.", "Excitons absorb light below this gap: by some tens of meV in a covalent semiconductor, by up to several tenths of an eV in an oxide, and by 1 to 4 eV where molecular ions or separate groups, such as NO₂⁻ or VO₄³⁻, hold them.", "Coordinates of k are in the reciprocal axes of the conventional cell."], "caution": "Some of these results are doubtful; see the notes after them.", "structure": {"cell": {"a": 7.016, "c": 6.866}, "sites": [["La", "3a", 0.0017, 0.412, 0], ["Ge", "3a", 0.4207, 0.006, 0.167], ["B", "3a", 0.0144, 0.8992, 0.9736], ["O", "3a", 0.0137, 0.0571, 0.11], ["O", "3a", 0.1394, 0.6126, 0.6728], ["O", "3a", 0.1549, 0.3479, 0.3452], ["O", "3a", 0.3266, 0.1419, 0.3257], ["O", "3a", 0.5478, 0.3897, 0.6564]], "relaxed_in": "r²SCAN", "starting_structure": "a measured one from the Crystallography Open Database"}, "values": {"band_gap_eV": 7.12, "gap_type": "indirect, but nearly direct", "valence_top_at": "M", "conduction_bottom_at": "Γ", "least_direct_gap_eV": 7.14, "least_direct_gap_at": "Γ", "numerical_error_eV": 0.26, "quasiparticle_weight_at_valence_top": 0.8, "quasiparticle_weight_at_conduction_bottom": 0.84, "gap_between_the_same_states_in_r²SCAN_eV": 4.87, "gap_between_the_same_states_with_bare_exchange_eV": 15.6, "band_gap_with_spin_orbit_eV": 7.13, "least_direct_gap_with_spin_orbit_eV": 7.15}, "ground_state": {"method": "r²SCAN", "program": "dft", "energy_above_hull_meV_per_atom": 0, "band_gap_eV": 4.87, "magnetic_order": "none"}, "notes_on_the_results": {"notes": ["Other k-points, in another valley or along a flat band, lie so near an edge in energy that whether the gap is direct is too close to tell. Taken at face value, the valence band is about as high at a point near k = (0.33, 0.33, 0.01) as at M.", "In r²SCAN the valence-band top is at a point near k = (0.33, 0.33, 0.01), where G₀W₀'s band is too near its own top to tell which is higher.", "On 24 k-points, with the screening and the empty bands cut off at 100 eV, G₀W₀'s gap is an unconverged 6.97 eV between the two states that form the edges with the basis correction, but before the bands mix. Extrapolating the mesh, from 8 and 24 points, changes that by −0.01 eV. The DFT code's own correction for the incomplete basis, taken from two further runs on that finer mesh, one without it and one with it and with the program's own choice of bands and screening cutoff, changes it by +0.36 eV. The self-energy's off-diagonal terms, which let the bands mix, are from one more run on that mesh, with more bands, and change the gap by −0.20 eV. The numerical error is about ±0.26 eV, mostly from the basis. The basis's share of that error isn't measured for this crystal, but is taken as 40% of the correction, and at least 0.25 eV. That of the mixing is taken as 1% of the gap.", "r²SCAN can mix the empty f levels of La with the d levels, which the off-diagonal terms can undo.", "The weights Z, the gaps between the same states and any remark on the bands' order are for the states before they mix.", "The compact f levels of La converge very slowly with the basis in GW, so where they form a band edge, the gap rests on the DFT code's correction for that basis, and may be off by a few tenths of an eV.", "Spin–orbit coupling changes r²SCAN's gap by under 0.02 eV.", "The quasiparticle equation is linearised, but for the off-diagonal terms' effect, which is the difference between its roots with and without them. The weights Z are from the runs without the basis correction.", "The DFT code gives the quasiparticle levels and their correction for the basis, and our own scripts extrapolate them in k-points and interpolate them onto a denser mesh of k-points."]}, "run_times": {"this_property": ["G₀W₀@r²SCAN quasiparticle energies with their ground state (24 atoms, 2×2×2 k-mesh, 752 bands, 100 eV screening cutoff): 41 s on 4 vCPUs (AMD EPYC).", "G₀W₀@r²SCAN quasiparticle energies with their ground state (24 atoms, 24 k-points, 752 bands, 100 eV screening cutoff): 73 s on 16 vCPUs (AMD EPYC).", "r²SCAN single point with band energies, 2 runs (24 atoms, 4×4×4 k-mesh): 15 s (bands at 2 k-points) and 18 s (bands at 4 k-points) on 4 vCPUs (AMD EPYC).", "G₀W₀@r²SCAN quasiparticle energies without the basis correction, with their ground state (24 atoms, 24 k-points, 752 bands, 100 eV screening cutoff): 12 min on 4 vCPUs (Intel Xeon).", "G₀W₀@r²SCAN quasiparticle energies with the basis correction, with their ground state (24 atoms, 24 k-points, 545 bands, 100 eV screening cutoff): 5.0 min on 4 vCPUs (Intel Xeon).", "G₀W₀@r²SCAN quasiparticle energies with the basis correction and off-diagonal terms, with their ground state (24 atoms, 24 k-points, 672 bands, 100 eV screening cutoff): 60 min on 4 vCPUs (Intel Xeon).", "r²SCAN+SOC single point with band energies (24 atoms, 4×4×4 k-mesh, with a search for the band edges over many further k-points): 25 s on 16 vCPUs (Intel Xeon).", "Together these used 5.6 vCPU-hours."]}}